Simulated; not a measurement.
{"step": "SiH3I* → SiH2I* + H*", "face": "δ-Ni₂Si(100)", "about": "Part of a network of reactions for the thermal atomic layer deposition of Ni2Si on itself. The slab was cut from the crystal at rev-vdW-DF2's lattice (a = 5.016, b = 3.715, c = 7.040 Å), and is 6.9 Å thick, with its lowest 44% of atoms held and Ni outermost. In rev-vdW-DF2 it had the lowest surface energy, by only 1 to 3%, of 57 endings of 9 low-index faces that aren't polar, each in its smallest cell, at chemical potentials midway between those of the film's equilibria with its two neighbouring solids. In rev-vdW-DF2's tests of this slab with Cl, CO and an adatom, a finer k-mesh than the energies' moved an energy of adsorption by up to 0.007 eV (0.5%), a wider cell (where the site was the same) by 0.009 eV (0.7%), and more held layers by 0.07 eV (5.0%), where the percentages are of those energies' mean size. The film is taken to be this form of the crystal, though it may grow in another, or be amorphous.", "method": "Plane-wave PAW DFT in our DFT code. rev-vdW-DF2 made the structures and vibrations, from starts that learned potentials proposed, and r²SCAN+rVV10, optB88-vdW and RPBE are single points on those structures. optB88-vdW is close kin to rev-vdW-DF2, so their agreement shows little, and RPBE has no dispersion, so it binds large fragments too weakly. A star marks what is adsorbed. Each fragment is alone in its cell on a clean face, where a film that grows is crowded and rough. Energies are electronic, with no zero-point energy unless they say so. The slab is Ni48Si24, with its lowest 32 atoms held, in a cell of 1.05 nm² by 22.5 Å, with a dipole correction. Its k-mesh is 2×2 shifted for structures and 3×3 for energies, which are extrapolated from a Gaussian smearing of 0.2 eV. Each energy had a search for lower electronic states. rev-vdW-DF2's also tested for a magnet, and the other methods have spin only where it found one. Wavenumbers are with the slab held still, so by the reduced mass the stretch of a bond to one of its atoms is too low, by up to about half where that atom is much the lighter. Reactants and products are each at their lowest found, and apart, from runs that aren't among those timed here. For a metal complex that any cycle doses, a whole silane, H2, O2, O3 and N2O, that is only among the forms in which it lands from the gas. Free molecules and solids were relaxed in rev-vdW-DF2 too, in cells and meshes of their own, and each method has one cutoff for them and the slab. Atoms count as bonded within 1.22 times the sum of their covalent radii plus 0.1 Å, and hollows of different stacking aren't told apart.", "search": "The learned potential PET-MAD began 18 scans and 40 guesses with the bonds half made, and refined the lowest, which it also tried at 24 other places. Another learned potential climbed from 32 copies of the lowest tops. DFT tried 2 of the lowest paths, and a lower one may exist. Moves between sites and conformers are taken to be faster than the step. One calculator jumped between all these structures, which is the likely cause of any warning on its trajectory's energy.", "known_errors": ["Against 15 barriers of small molecules on Ru, Rh, Ir and NiAl, derived from measurements (three are those of functionals that match molecular beams, one of them RPBE), the mean absolute error was 0.41 eV (46% of the mean size) in rev-vdW-DF2, 0.50 (55%) in r²SCAN+rVV10, 0.35 (39%) in optB88-vdW and 0.16 (18%) in RPBE. On average rev-vdW-DF2 put the 7 from the gas 0.56 eV (77%) too low, the 5 splittings on the surface 0.29 eV (31%) too low and the 3 recombinations 0.28 eV (22%) too high. In rev-vdW-DF2, 29 differences between them of over 0.2 eV (0.87 on average) were 58% off, and 86% had the right sign. So rev-vdW-DF2 missed our pass mark (0.2 eV and 25%, with differences under 50% off and 85% right in sign). RPBE met it. Trends between faces are barely tested. No measured case had a halogen, a precursor or a large ligand, or was on Mo or a silicide.", "A random 162 steps were searched again on PET-MAD alone, about three times as hard and from another seed. In rev-vdW-DF2 its top was over 0.1 eV lower (about 14% of a typical barrier) in 24, and that much higher in 11. Only 10 of the lower ones were converged saddles that lead to the products, and those were at most 0.5 eV lower.", "As a test of the program alone, VASP made r²SCAN+rVV10 single points on the same structures for 1099 steps of smaller fragments without spin. Its barriers differed from our DFT code's by a mean 0.004 eV (0.6% of their mean size), and by at most 0.03."], "outcome": "The top is a saddle that was converged on DFT's forces, with a negative curvature along its mode. DFT relaxations from its two sides gave the structures before and after it. Those could stop at 0.05 eV/Å, so either may be a shelf and no true minimum.", "top_above_the_reactants_eV": {"rev-vdW-DF2": 0.01, "r²SCAN+rVV10": 0.0, "optB88-vdW": 0.01, "RPBE": 0.01, "range": "0.01 eV, of values near zero (0.01 eV without RPBE)"}, "top_above_the_free_molecule_eV": {"rev-vdW-DF2": -2.3, "r²SCAN+rVV10": -2.61, "optB88-vdW": -2.1, "RPBE": -1.37, "range": "1.24 eV, 59% of their mean size (0.51 eV without RPBE)", "signs": "agree"}, "reaction_energy_eV": {"rev-vdW-DF2": -0.29, "r²SCAN+rVV10": -0.39, "optB88-vdW": -0.21, "RPBE": -0.29, "range": "0.18 eV, 61% of their mean size (0.18 eV without RPBE)", "signs": "agree"}, "rates": {"about": "By transition-state theory, at kT/h over the highest in free energy of the top and the two sides, with no tunnelling, diffusion or count of equivalent paths. Where two fragments meet, a constant is per site, and is to be multiplied by both coverages. The adsorbate's atoms vibrate harmonically on a rigid slab, with imaginary modes and those under 50 cm⁻¹ raised to that, which understates the entropy of what is loosely bound.", "°C": [200, 300, 400], "forward": {"rev-vdW-DF2_zero_point_change_to_the_top_eV": -0.03, "rev-vdW-DF2_prefactor_over_the_top_at_300_°C_per_s": "7.7e+12", "log10_rate_constant_per_s": {"rev-vdW-DF2": [13.0, 13.1, 13.1], "r²SCAN+rVV10": [13.0, 13.1, 13.1], "optB88-vdW": [13.0, 13.0, 13.0], "RPBE": [13.0, 13.0, 13.0], "range": [0.0, 0.1, 0.1], "range_without_RPBE": [0.0, 0.1, 0.1]}}, "backward": {"rev-vdW-DF2_zero_point_change_to_the_top_eV": -0.03, "rev-vdW-DF2_prefactor_over_the_top_at_300_°C_per_s": "6.6e+12", "log10_rate_constant_per_s": {"rev-vdW-DF2": [9.9, 10.5, 10.9], "r²SCAN+rVV10": [8.8, 9.6, 10.2], "optB88-vdW": [10.7, 11.1, 11.4], "RPBE": [9.9, 10.5, 10.9], "range": [1.9, 1.5, 1.2], "range_without_RPBE": [1.9, 1.5, 1.2]}}, "from_the_gas": {"about": "Of an ideal gas that is trapped at every collision, and then either leaves or takes this step, on 15 sites a nm².", "collisions_per_site_and_s_at_10_Pa": [6400.0, 5800.0, 5400.0], "log10_chance_per_collision": {"rev-vdW-DF2": [0.0, 0.0, 0.0], "r²SCAN+rVV10": [0.0, 0.0, 0.0], "optB88-vdW": [0.0, 0.0, 0.0], "RPBE": [0.0, 0.0, 0.0], "range": [0.0, 0.0, 0.0], "range_without_RPBE": [0.0, 0.0, 0.0]}}}, "in_rev-vdW-DF2": {"apart": {"SiH3I*": "Si to 2 Ni; H to 1 Ni (×2); I to 2 Ni", "H*": "H to 2 Ni", "SiH2I*": "Si to 3 Ni; H to 1 Ni; I to 1 Ni"}, "along_the_path": {"before": {"eV_against_the_top_on_the_structures_mesh": -0.01, "parting_Si1–H3_Å": 1.78, "bonded": "Si to 2 Ni; H to 1 Ni (×2); I to 2 Ni"}, "top": {"eV_against_the_top_on_the_structures_mesh": 0.0, "parting_Si1–H3_Å": 2.0, "bonded": "Si to 2 Ni; H to 1 Ni (×2); I to 2 Ni"}, "after": {"eV_against_the_top_on_the_structures_mesh": -0.04, "parting_Si1–H3_Å": 2.46, "bonded": "Si to 2 Ni; H to 1 Ni; H to 1 Ni and 1 Si; I to 2 Ni"}}, "at_the_top": {"bonds_to_the_slab_Å": {"Si1–Ni(s)": [2.21, 2.22], "H2–Ni(s)": [1.59], "H3–Ni(s)": [1.53], "I5–Ni(s)": [2.61, 2.77]}, "own_bonds_Å": {"Si1–H2": 1.72, "Si1–H4": 1.49, "Si1–I5": 2.66}, "bader_charge_e": 0.03, "bader_charges_e": {"Si1": 1.6, "H2": -0.43, "H3": -0.22, "H4": -0.63, "I5": -0.29}, "work_function_eV": {"clean": 4.95, "with_it": 4.6}, "d_band_centre_of_the_bonded_atoms_when_clean_eV": -1.48, "largest_move_of_a_slab_atom_Å": 0.44, "wavenumbers_cm-1": "351i 44 71 99 221 237 343 395 417 634 664 1019 1593 1726 2144", "structure_Å": "Si1 0.00 0.00 1.61; H2 -1.33 -1.09 1.63; H3 1.06 1.58 0.99; H4 -0.14 0.57 2.99; I5 1.96 -1.75 2.06; Ni(s) 0.38 1.08 -0.29; Ni(s) -1.39 -0.77 0.08; Ni(s) 3.02 -1.43 -0.48; Ni(s) 1.28 -3.24 0.03"}}, "doubts": ["Some of these results are doubtful; see the notes after them."], "notes_on_the_results": {"doubts": ["SiH2I* has a pose 0.11 eV lower in rev-vdW-DF2 that counts as broken, though its Si–I distance is only 3.35 Å, so its energy depends on where a bond is taken to end.", "On PET-MAD the molecule broke as it landed in 14 of 40 tries, so it probably also has a faster way to split than this one."]}, "run_times": ["a search for a fragment's poses with the learned potential PET-MAD (77 atoms): 259 s on 16 vCPUs (AMD EPYC).", "a search for a step's saddles with the learned potential PET-MAD (77 atoms): 433 s on 16 vCPUs (Intel Xeon).", "rev-vdW-DF2 search for a saddle and its ends in our DFT code, with the learned potential PET-MAD choosing the steps (77 atoms): 284 s on 16 vCPUs (AMD EPYC).", "rev-vdW-DF2 relaxation of a slab in our DFT code (72 atoms): 23 s on 16 vCPUs (AMD EPYC).", "rev-vdW-DF2 single point on a slab in our DFT code, with a search for lower electronic states, 3 runs (72 to 77 atoms): 21 to 694 s each on 16 vCPUs (AMD EPYC, Intel Xeon).", "r²SCAN+rVV10 single point on a slab in our DFT code, with a search for lower electronic states, 2 runs (72 to 77 atoms): 89 to 547 s each on 16 vCPUs (AMD EPYC, Intel Xeon).", "optB88-vdW single point on a slab in our DFT code, with a search for lower electronic states, 2 runs (72 to 77 atoms): 32 to 82 s each on 16 vCPUs (AMD EPYC, Intel Xeon).", "RPBE single point on a slab in our DFT code, with a search for lower electronic states, 2 runs (72 to 77 atoms): 26 to 53 s each on 16 vCPUs (AMD EPYC, Intel Xeon).", "searches for saddles and their ends with a learned potential, and not DFT (77 atoms): 21 s on one shared H100.", "rev-vdW-DF2 force constants of an adsorbate by finite differences in our DFT code (77 atoms): 1,389 s on 16 vCPUs (Intel Xeon)."]}